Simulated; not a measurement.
{"formula": "Sm(SeO3)Cl", "space_group": "Pnma", "property": "large polarons", "method": {"name": "r²SCAN, by Fröhlich's model and Feynman's solution of it, from the band masses, the Born charges and the vibrations at Γ", "program": "our DFT code", "known_error": "In our tests on six simple semiconductors and halides, the electrons' coupling lay within 20% of the value that follows from measurements in five (listed by Devreese, arXiv:cond-mat/0004497) and was half of it in CuCl (whose measured phonon we took from memory), and holes, edges of d or f bands and compounds of Pb, Bi or Po weren't tested; none of those tests used our PAW files with 4f in the core."}, "notes": ["Spin–orbit coupling is left out. Where an edge is made of the levels of Se, other than s levels, it can change that carrier's mass severalfold, and the other values change with the mass.", "With 4f held in the core, the band edges are those of the other electrons, and the real crystal may have a 4f level between them.", "Masses are in electron masses, at the polar phonons' energy from each band edge, and α is the Fröhlich coupling. The model leaves out short-range forces, which can trap a carrier whatever its α.", "Here k is in the reciprocal vectors of the cell that is given.", "The remaining notes are on the crystal's structure and ground state.", "Sm is calculated as trivalent, with its 4f electrons held in the core, so their moment and levels are left out. Its PAW file is pslibrary's, regenerated with an added f projector that was set by agreement with VASP.", "Sm's empty 4f level may really lie below the conduction band, and narrow the gap.", "The gap in r²SCAN is usually too narrow, unless a real 4f level lies inside it."], "caution": "Some of these results are doubtful; see the notes after them.", "values": {"electron_frohlich_coupling": null, "electron_polaron_binding_meV": null, "electron_polaron_mass_m_e": null, "hole_frohlich_coupling": 8.2, "hole_polaron_binding_meV": null, "hole_polaron_mass_m_e": null, "mean_longitudinal_polar_phonon_meV": 42}, "structure": {"cell": {"a": 7.38, "b": 7.104, "c": 8.974}, "sites": [["Sm", "4c", 0.1087, 0.25, 0.0382], ["Se", "4c", 0.213, 0.25, 0.6308], ["Cl", "4c", 0.4438, 0.25, 0.1823], ["O", "4c", 0.2519, 0.25, 0.8145], ["O", "8d", 0.143, 0.5754, 0.0688]], "relaxed_in": "r²SCAN", "starting_structure": "a calculated one from the Materials Project"}, "ground_state": {"method": "r²SCAN", "program": "our DFT code", "energy_above_hull_meV_per_atom": 0, "magnetic_order_without_4f_moments": "none"}, "notes_on_the_results": {"notes": ["ε∞ is 3.17 and ε₀ is 8.52, and 1/ε∞ − 1/ε₀, as a mean over directions, is 0.199. The longitudinal polar modes that screen most lie between 13 and 98 meV. One mean stands for them only roughly.", "Electrons, at a point near k = (0.33, 0.36, 0.37): the conductivity mass is 3.5, and α uses ⟨√m⟩² = 6.2, over 2 bands. Summed over the polar modes, α is 9.56, and with a mean phonon of 42 meV the length √(ħ/2mω) is 3.8 Å. The polaron is bound by 523 meV, and its mass is 610. With the band's anisotropy, the coupling adds to the polaron's mass, to first order, as α = 13.60 would in a round band. The bands' mixing, which is left out, would make the polaron heavier. By direction and band, the masses run from about 0.99 to 34 or more, so one mass stands for them only roughly. The polaron's binding and mass are unsure, since so strongly coupled a carrier may well trap itself and hop, which a large polaron's model doesn't describe. The conductivity mass and the polaron's mass are unsure, since they depend on how the band is interpolated and averaged between the calculated directions. None of these numbers for the electrons counts as a value, since in some directions their band turns back short of the energy at which its mass is fitted, so that the fitted masses jump from one direction to the next, and since in r²SCAN another valley, or a flat stretch of the band, lies within 0.05 eV of their edge, and the model leaves that out.", "Holes, at the zone-boundary point k = (0.5, 0, 0): the conductivity mass is 4.9, and α uses ⟨√m⟩² = 4.6, over 2 bands. Summed over the polar modes, α is 8.20, and with a mean phonon of 42 meV the length √(ħ/2mω) is 4.4 Å. The polaron is bound by 423 meV, and its mass is 200. The bands' mixing, which is left out, would make the polaron heavier. By direction and band, the masses run from about 1.8 to 8.2 or more, so one mass stands for them only roughly. The polaron's binding and mass count as no value, since so strongly coupled a carrier may well trap itself and hop, which a large polaron's model doesn't describe.", "Each band within 0.12 eV of an edge is calculated out to 0.4 Å⁻¹ from it, and interpolated smoothly between the calculated directions. The conductivity mass is from the carriers' mean squared speed in those bands, by Boltzmann's weights. Their kT is set to two fifths of the phonons' energy, so that a parabolic band's current would be carried at that energy.", "For the coupling and the range of masses, a band is taken as a parabola in each direction, which understates α and the polaron's mass where it flattens further out. Where it doesn't reach the phonons' energy, the parabola is fitted where it comes nearest to that, and is rough. In the coupling, a split-off band counts by its Boltzmann factor at 300 K, or is left out if it's over 0.04 eV away and flat in some direction. A polaron's mass is the conductivity mass times the factor that Feynman's whole solution gives for the ellipsoid that best fits its band."]}, "run_times": {"this_property": ["Our DFT code, r²SCAN DFPT Γ-point phonons, permittivity and Born charges with their ground state (24 atoms, 24 k-points, 32-point k-mesh for the field's response in a reduced basis): 9.6 min on 16 vCPUs (AMD EPYC).", "Our DFT code, r²SCAN single point with band energies, 2 runs (24 atoms, 24 k-points): 15 s (bands at 56 k-points) and 45 s (bands at 393 k-points) on 16 vCPUs (AMD EPYC).", "Our DFT code, r²SCAN single point with band energies (24 atoms, 24 k-points, bands at 1 k-point): 10 s on 4 vCPUs (AMD EPYC).", "Together these used 2.8 vCPU-hours."]}}